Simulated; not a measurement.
{"formula": "MgMn2Pd9", "space_group": "P4/mmm", "property": "Bader charges", "method": {"name": "r²SCAN, with Bader's analysis of the density", "program": "our DFT code", "known_error": "In our tests on over 100 crystals, our DFT code's and VASP's mean charges of an element differed by 0.01 e in the median, and by about 0.3 e at most, in perchlorates, where our DFT code's match a calculation with all the electrons."}, "notes": ["Sites are numbered by element in the order of the structure's list, and are given only where an element's atoms differ by 0.05 e or more.", "A Bader charge is not an oxidation state: in a salt it's usually smaller, and in an alloy it also counts how the atoms share the space.", "Our own script averages the atoms' charges, and gives any maximum of the density on a bond between two like atoms of a non-metal or metalloid to those atoms.", "Electrons between the atoms, as in an electride, count as an atom's unless the density has a maximum there.", "The remaining notes are on the crystal's structure and ground state.", "r²SCAN can give a metal moments that are too large, or that the real one lacks, and can choose the wrong order."], "structure": {"cell": {"a": 3.908, "c": 11.756}, "sites": [["Mg", "1a", 0, 0, 0], ["Mn", "2g", 0, 0, 0.334], ["Pd", "1c", 0.5, 0.5, 0], ["Pd", "2e", 0, 0.5, 0.5], ["Pd", "2h", 0.5, 0.5, 0.3348], ["Pd", "4i", 0, 0.5, 0.1692]], "relaxed_in": "r²SCAN", "starting_structure": "a calculated one from the Alexandria database"}, "values": {"mean_charges_e": {"Mg": 1.62, "Mn": 0.98, "Pd": -0.4}, "charges_of_unlike_sites_e": {"Pd1": -0.56, "Pd2": -0.32, "Pd3": -0.32, "Pd4": -0.43}, "mean_basin_volumes_Å3": {"Mg": 5.4, "Mn": 10.8, "Pd": 17.0}}, "ground_state": {"method": "r²SCAN", "program": "our DFT code", "energy_above_hull_meV_per_atom": 4, "magnetic_order": "antiferromagnetic"}, "run_times": {"this_property": ["Our DFT code, r²SCAN single point with Bader charges (24 atoms, 324 k-points, spin-polarised): 53 s on 16 vCPUs (AMD EPYC)."]}}